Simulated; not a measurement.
{"formula": "SrB2Br8", "space_group": "C2/c", "property": "Bader charges", "method": {"name": "r²SCAN+rVV10, with Bader's analysis of the density", "program": "our DFT code", "known_error": "In our tests on over 100 crystals, our DFT code's and VASP's mean charges of an element differed by 0.01 e in the median, and by about 0.3 e at most, in perchlorates, where our DFT code's match a calculation with all the electrons."}, "notes": ["A Bader charge is not an oxidation state: in a salt it's usually smaller, and in an alloy it also counts how the atoms share the space.", "Our own script averages the atoms' charges, and gives any maximum of the density on a bond between two like atoms of a non-metal or metalloid to those atoms.", "The remaining notes are on the crystal's structure and ground state.", "The gap of a halide in r²SCAN+rVV10 is typically 25 to 35% too narrow, by our tests."], "values": {"mean_charges_e": {"Sr": 1.6, "B": 1.5, "Br": -0.58}, "mean_basin_volumes_Å3": {"Sr": 19.2, "B": 4.5, "Br": 36.9}}, "structure": {"cell": {"a": 16.561, "b": 9.519, "c": 10.254, "beta": 126.76}, "sites": [["Sr", "4e", 0, 0.0359, 0.25], ["B", "8f", 0.1008, 0.2592, 0.0623], ["Br", "8f", 0.049, 0.1906, 0.5791], ["Br", "8f", 0.1102, 0.4442, -0.0099], ["Br", "8f", 0.1481, 0.2639, 0.2977], ["Br", "8f", 0.1855, 0.1135, 0.0489]], "relaxed_in": "r²SCAN+rVV10", "starting_structure": "a calculated one from the Alexandria database"}, "ground_state": {"method": "r²SCAN+rVV10", "program": "our DFT code", "energy_above_hull_meV_per_atom": 28, "magnetic_order": "none"}, "run_times": {"this_property": ["Our DFT code, r²SCAN+rVV10 single point with Bader charges (22 atoms, 72 k-points): 25 s on 16 vCPUs (Intel Xeon)."]}}